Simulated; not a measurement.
{"formula": "BaAg2U2S7", "space_group": "I4/mmm", "property": "orbital make-up of the electronic states", "method": {"name": "r²SCAN+rVV10, with Löwdin's projections of the states", "program": "our DFT code", "known_error": "In our tests on 61 crystals, our DFT code and VASP agreed within 0.05 eV on a centre and 1 point on a share nine times in ten, but another choice of orbitals often changes a share by 10 to 60% of itself, and typically moves a centre by 0.1 eV, or by 0.3 for an early metal's d and 0.7 for a metal's p."}, "notes": ["Our DFT code projects the states on free atoms' orbitals, made orthogonal by Löwdin's method, and our own script averages over energy, so counts and shares are approximate.", "A shell's centre is the mean energy of the middle 80% of its filled states, over all its element's atoms, and its marks are the means around their 10% and 90% points. Its count includes its share of the bonds, so a formally empty shell has one too.", "Energies are from the Fermi level, and states are counted down to −12 eV, or −17 for Ba 5p, U 6d and S 3p. A shell may have gaps between its marks, so its centre is a mean and needn't be a level. Weight in a distant band can pull a mark far out, and the centre too.", "In reality the 5f states of U are much changed by spin–orbit coupling and by correlation, which are left out, so their figures are only a rough guide.", "Densities of states are of both spins, and are converged to about 5%, except beside narrow peaks and in dips. Those at the Fermi level are averaged over about 0.1 eV, so beside a steep edge they take in its tail.", "The rest of the states lies in shells that aren't named, such as most elements' outer s, or in no orbital, as between the atoms. Most metals' empty p shells aren't projected on, so their neighbours' counts and shares take in part of that weight.", "The empty d shell of Ba is projected on for the shares, and not for the counts.", "The d shells of Ba and U are wide enough to take in part of the neighbours' states, so their weight in the filled states and at the Fermi level can be too high.", "These states are calculated without spin–orbit coupling, which would split Ba 5p.", "The remaining notes are on the crystal's structure and ground state.", "A partly filled 5f shell has several states in r²SCAN, and a calculation can end in one that is up to 0.1 eV per atom above the lowest, with another gap and another ranking of the magnetic orders. An order of the 5f electrons can distort a crystal far more here than it really does: in our tests it strained a cubic one by 3.5%.", "The ground state's moments on uranium are the spins alone, without the orbital moments that spin–orbit coupling brings. The real moments on uranium, and their order, may be quite different, or they may vanish.", "r²SCAN puts the filled 5f levels of uranium too high and the empty ones too low, which can close a gap.", "r²SCAN+rVV10 can give a metal moments that are too large, or that the real one lacks, and can choose the wrong order."], "caution": "The crystal's structure or ground state is in some doubt; see the notes after the results.", "values": {"filled_shells": {"Ag 4d": {"electrons_per_atom": 9.7, "centre_eV": -4.16, "lower_mark_eV": -5.3, "upper_mark_eV": -2.3}, "Ba 5p": {"electrons_per_atom": 6.0, "centre_eV": -13.7, "lower_mark_eV": -14.0, "upper_mark_eV": -12.9}, "U 6d": {"electrons_per_atom": 2.7, "centre_eV": null, "lower_mark_eV": null, "upper_mark_eV": -2.7}, "U 5f": {"electrons_per_atom": 2.9, "centre_eV": -1.72, "lower_mark_eV": -3.3, "upper_mark_eV": -0.8}, "S 3p": {"electrons_per_atom": 4.6, "centre_eV": -3.23, "lower_mark_eV": -5.1, "upper_mark_eV": -1.5}}, "states_at_the_fermi_level_per_eV_per_atom": 0.14, "mean_states_per_eV_per_atom_in_ranges_from_the_fermi_level": {"−1.5 to 0 eV": 0.4, "−0.3 to 0 eV": 0.064, "0 to 0.3 eV": 0.46, "0 to 1.5 eV": 1.11}, "shares_at_the_fermi_level_percent": {"U 5f": 68, "S 3p": 19, "Ag 4d": 6, "U 6d": 3, "Ba 5d": 1, "the rest": 4}, "states_at_the_fermi_level_per_eV_per_atom_of_its_element": {"Ag 4d": 0.054, "Ba 5d": 0.009, "U 6d": 0.022, "U 5f": 0.57, "S 3p": 0.044}}, "structure": {"cell": {"a": 5.267, "c": 20.339}, "sites": [["Ag", "4d", 0, 0.5, 0.25], ["Ba", "2a", 0, 0, 0], ["U", "4e", 0, 0, 0.3725], ["S", "2b", 0, 0, 0.5], ["S", "4e", 0, 0, 0.2482], ["S", "8g", 0, 0.5, 0.1117]], "relaxed_in": "r²SCAN+rVV10", "starting_structure": "a calculated one from the Alexandria database"}, "ground_state": {"method": "r²SCAN+rVV10", "program": "our DFT code", "energy_above_hull_meV_per_atom": 25, "magnetic_order": "antiferromagnetic"}, "notes_on_the_results": {"notes": ["Part of U 6d lies far down, among the s bands, which pull its lower mark down to −13.1 eV, and can pull its centre too, which comes out at −5.74 eV, so neither is given as a value.", "Within 1.5 eV of the Fermi level the density of states, per eV and atom and averaged over about 0.1 eV, is highest (2.10) at +0.90 eV. It stays above half of that from +0.68 to +1.33 eV. Within 1.5 eV of the Fermi level it is lowest (0.055) at −0.15 eV.", "The remaining notes are on the crystal's structure and ground state.", "The crystal's relaxation moved far from the starting structure.", "The crystal's relaxation began in space group Immm with 12 atoms in the primitive cell, and ended within 0.03 Å of the higher symmetry of space group I4/mmm.", "The ground state's bands, in r²SCAN+rVV10, touch or overlap only slightly, and that functional can close a real gap.", "Spin–orbit coupling takes the ground state's density of states at the Fermi level from 0.14 to 0.20 per eV per atom."]}, "run_times": {"this_property": ["Our DFT code, r²SCAN+rVV10 single point with density of states, 2 runs (24 atoms, 147 k-points, 676-point k-mesh for the density of states, spin-polarised): 95 s to 4.5 min each on 16 vCPUs.", "Of these, the runs added for the analysis of the shells (methods run: r²SCAN+rVV10) used 25 vCPU-minutes.", "Of these, the runs added for the analysis of the Fermi level (methods run: r²SCAN+rVV10) used 71 vCPU-minutes.", "A calculation may also rest on runs that weren't added for it."]}}